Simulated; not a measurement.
{"formula": "Cs3Ce2PuSe6", "space_group": "C2/m", "property": "Bader charges", "method": {"name": "r²SCAN+rVV10, with Bader's analysis of the density", "program": "our DFT code", "known_error": "In our tests on over 100 crystals, our DFT code's and VASP's mean charges of an element differed by 0.01 e in the median, and by about 0.3 e at most, in perchlorates, where our DFT code's match a calculation with all the electrons."}, "notes": ["A Bader charge is not an oxidation state: in a salt it's usually smaller, and in an alloy it also counts how the atoms share the space.", "Our own script averages the atoms' charges, and gives any maximum of the density on a bond between two like atoms of a non-metal or metalloid to those atoms.", "The values leave out spin–orbit coupling.", "The remaining notes are on the crystal's structure and ground state.", "r²SCAN leaves the 4f electron of trivalent Ce at the Fermi level, which can make an insulator a metal. A partly filled 4f shell has several states in r²SCAN, and a calculation can end in one that is up to 0.1 eV per atom above the lowest.", "A partly filled 5f shell has several states in r²SCAN, and a calculation can end in one that is up to 0.1 eV per atom above the lowest, with another gap and another ranking of the magnetic orders.", "r²SCAN puts the filled 5f levels of plutonium too high and the empty ones too low, so the real gap may be much wider than r²SCAN's.", "r²SCAN+rVV10 can choose the wrong magnetic order, or give one to a crystal that really has none."], "caution": "Some of these results are doubtful; see the notes after them.", "structure": {"cell": {"a": 7.577, "b": 13.18, "c": 8.678, "beta": 107.01}, "sites": [["Cs", "2a", 0, 0, 0], ["Cs", "4g", 0, 0.3321, 0], ["Ce", "4h", 0, 0.1665, 0.5], ["Pu", "2d", 0, 0.5, 0.5], ["Se", "4i", 0.2348, 0, 0.6908], ["Se", "8j", 0.2272, 0.335, 0.69]], "relaxed_in": "r²SCAN+rVV10", "starting_structure": "a calculated one from the Alexandria database"}, "values": {"mean_charges_e": null}, "ground_state": {"method": "r²SCAN+rVV10", "program": "our DFT code", "energy_above_hull_meV_per_atom": 1, "magnetic_order": "ferromagnetic", "kind_of_order_is_decided_in_this_method": false}, "notes_on_the_results": {"notes": ["A run for this analysis departs from the ground state's: the energy differs by over 25 meV per atom. So one of the two isn't converged, or they are in different states. For that reason its figures, which follow, don't count as the crystal's values.", "Bader charges, in e, as each element's mean: Cs +0.77, Ce +1.82, Pu +1.75 and Se −1.28.", "The atoms' regions have mean volumes, in Å³, of: Cs 38.5, Ce 21.6, Pu 22.2 and Se 38.9.", "The remaining notes are on the crystal's structure and ground state.", "The ground state's moments on plutonium are the spins alone, without the orbital moments that spin–orbit coupling brings. The real moments on plutonium, and their order, may be quite different, or they may vanish.", "The magnetic order is undecided, since the states that were compared may fill their orbitals differently."]}, "run_times": {"this_property": ["Our DFT code, r²SCAN+rVV10 single point with Bader charges (12 atoms, 100 k-points, spin-polarised): 5.8 min on 16 vCPUs (Intel Xeon)."]}}